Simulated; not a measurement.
{"formula": "Ni3Al", "space_group": "Pm-3m", "property": "vacancy", "of": {"defect": "Ni vacancy", "charge": 0}, "method": {"name": "r²SCAN supercell, relaxed in a fixed cell", "program": "dft", "known_error": "In 25 pure metals the vacancy's energy was 0.3 eV from the measured one on average and up to 1.1 eV off; no alloy or metallic compound was checked, and of magnetic compounds only two oxides, whose O vacancies were 0.3 and 0.9 eV too high."}, "notes": ["It is in a ferromagnetic supercell of 64 atoms that repeats every 10.0 Å.", "In the compound the chemical potential of Ni is at most its element's, and wherever it is lower, the vacancy costs less by as much.", "The remaining notes are on the crystal's structure and ground state.", "r²SCAN can give a metal moments that are too large, or that the real one lacks, and can choose the wrong order."], "values": {"formation_energy_with_its_atom_put_in_its_element_eV": 1.87, "the_same_with_no_atom_moved_eV": 1.92, "element_as": "ferromagnetic fcc Ni (space group Fm-3m)", "change_of_net_moment_muB": -0.6}, "structure": {"cell": {"a": 3.526}, "sites": [["Ni", "3c", 0, 0.5, 0.5], ["Al", "1a", 0, 0, 0]], "relaxed_in": "r²SCAN", "starting_structure": "a calculated one from the Materials Project"}, "ground_state": {"method": "r²SCAN", "program": "dft", "energy_above_hull_meV_per_atom": 0, "magnetic_order": "ferromagnetic"}, "notes_on_the_results": {"notes": ["Relaxing moves the nearest atoms: 8 Ni by under 0.01 Å on average; 4 Al by 0.06 Å inwards on average.", "A learned potential (PET-OMat) gave DFT its first guess, and found no other low minimum by pushing the atoms around this vacancy."]}, "run_times": {"this_property": ["The learned potential PET-OMat, relaxations of a supercell with a vacancy (63 atoms, 1 defect position): 22 s on 16 vCPUs (AMD EPYC).", "r²SCAN relaxation in a fixed cell, 2 runs (3×3×3 k-mesh, spin-polarised, 4 steps): 47 s (64 atoms) and 51 s (63 atoms) on 16 vCPUs (AMD EPYC).", "r²SCAN single point, 2 runs (4 atoms, spin-polarised): 4 s (432 k-points) and 8 s (3,456 k-points) on 4 vCPUs (AMD EPYC).", "r²SCAN single point, 2 runs (63 atoms, spin-polarised): 47 s (3×3×3 k-mesh) and 2.4 min (6×6×6 k-mesh) on 16 vCPUs (AMD EPYC).", "Together these used 83 vCPU-minutes.", "Its runs, timed or not, include those on the perfect crystal, but not any shared ones behind its element's energy."]}}